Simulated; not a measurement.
{"formula": "Cu2PdSn", "space_group": "P4/mmm", "property": "relaxed structure and formation energy", "method": {"name": "r²SCAN", "program": "dft", "known_error": "On alloys and other crystals with few anions or none in our tests, it missed measured formation enthalpies by 0.05 eV per atom and volumes by 1.5% on average. Its competing phases and elements may have used any of our builds. Put on one zero, their energies agreed within 0.13 meV per atom in nine of ten, but about one magnetic run in fifty ended in another state."}, "notes": ["A learned potential took the relaxation's first steps, and DFT finished it. No distortion of lower symmetry was looked for, except any that an order of spins or orbitals brings, so the crystal may be unstable against one.", "The values with spin–orbit coupling rest on a further run, with no atom moved. All the others leave it out.", "The hull is built from a list of measured and predicted phases of these elements, in the same method. Most of those were relaxed by a learned potential and then loosely by DFT, which in a few left the potential's cell as it was.", "In our tests the cohesive energies of 22 transition metals missed by 0.4 eV per atom on average, and a compound carries its elements' errors in proportion.", "The states at the Fermi level are averaged over about 0.1 eV.", "The formation energy is relative to fcc Cu, fcc Pd (ferromagnetic in r²SCAN, unlike the real metal; the moments lower that metal by about 10 meV per Pd atom) and grey Sn.", "Our list of phases has no other structure of this formula, so none was compared.", "r²SCAN puts grey tin, the reference for Sn, about 0.1 eV per atom too far below white tin, the metal (against the real difference in Mehl et al., arXiv:2010.07168). So a metal's formation energy can be about 0.1 eV too high for each Sn atom, as our fit to measured intermetallics also finds, with a wide scatter. That changes its energy above the hull only where elemental Sn is a competing phase."], "values": {"formation_energy_eV_per_atom": -0.149, "energy_above_hull_meV_per_atom": 103, "cohesive_energy_eV_per_atom": 3.94, "band_gap_eV": 0.0, "states_at_fermi_level_per_eV_per_atom": 0.35, "unenhanced_sommerfeld_coefficient_mJ_per_K2_per_mol_of_atoms": 0.82, "density_g_per_cm3": 9.95, "volume_Å3_per_atom": 14.7, "magnetic_order": "none", "formation_energy_with_spin_orbit_eV_per_atom": -0.146, "band_gap_with_spin_orbit_eV": 0.0, "states_at_fermi_level_with_spin_orbit_per_eV_per_atom": 0.35, "dimensions_of_bonding": 3, "is_polar": false, "nearest_neighbours_Å": {"Cu–Pd": 2.75, "Cu–Sn": 2.75}, "neighbours": {"Cu": "4 Pd at 2.75 Å, 4 Sn at 2.75 Å and 4 Cu at 2.75 Å [cuboctahedron]", "Pd": "8 Cu at 2.75 Å and 4 Sn at 2.75 Å [cuboctahedron]", "Sn": "8 Cu at 2.75 Å and 4 Pd at 2.75 Å [cuboctahedron]"}, "shortest_distances_of_other_pairs_Å": {"Pd–Pd": 3.89, "Sn–Sn": 3.89}, "lowest_mixture_of_other_formulas": [{"formula": "PdSn", "space_group": "Pnma", "share_of_atoms": 0.5, "formation_energy_eV_per_atom": -0.503, "structure_is_from": "the Materials Project"}, {"formula": "Cu", "share_of_atoms": 0.5}], "energy_above_that_mixture_meV_per_atom": 103}, "structure": {"cell": {"a": 3.889, "c": 3.889}, "sites": [["Cu", "2e", 0, 0.5, 0.5], ["Pd", "1a", 0, 0, 0], ["Sn", "1c", 0.5, 0.5, 0]], "relaxed_in": "r²SCAN", "before_relaxation": {"source": "a calculated one from the Alexandria database", "space_group": "P4/mmm", "cell": {"a": 3.965, "c": 3.866}, "sites": [["Cu", "2e", 0, 0.5, 0.5], ["Pd", "1a", 0, 0, 0], ["Sn", "1c", 0.5, 0.5, 0]]}}, "notes_on_the_results": {"notes": ["No lower state came from starting with parallel or opposed spins."]}, "run_times": {"relaxation_and_ground_state": ["The learned potential PET-MAD, first guess at the structure, which DFT may not use (4 atoms): 10 s on 4 vCPUs (AMD EPYC).", "r²SCAN single point, 11 runs: from 2 s (4 atoms, 588 k-points, light settings) to 9 s (8 atoms, 294 k-points, spin-polarised, light settings) on 4 vCPUs (AMD EPYC), summing to 52 s.", "r²SCAN relaxation (4 atoms, 600 k-points, 5 steps): 5 s on 4 vCPUs (AMD EPYC).", "r²SCAN relaxation (4 atoms, 3,456 k-points, 6 steps): 7 s on 16 vCPUs (AMD EPYC).", "r²SCAN single point with band energies (4 atoms, 686 k-points, bands at 333 k-points): 5 s on 4 vCPUs (AMD EPYC).", "r²SCAN single point with density of states (4 atoms, 2,304 k-points): 11 s on 4 vCPUs (AMD EPYC).", "r²SCAN+SOC single point with density of states (4 atoms, 2,304 k-points): 9 s on 16 vCPUs (AMD EPYC).", "Together these used 9.8 vCPU-minutes."]}}